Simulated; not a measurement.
{"formula": "As2S5", "space_group": "C2/c", "property": "point defect", "of": {"defect": "As vacancy"}, "method": {"name": "r²SCAN+rVV10 supercell at one k-point, searched from several starting structures in PBEsol, corrected for its size, and set against HSE06's band edges", "program": "VASP 6.6.1, with our DFT code for the band edges and the permittivity, and pydefect 0.10.1 for the correction"}, "notes": ["Charges from +1 to −5 were calculated, in a supercell of 56 atoms whose images lie 10.6 Å apart. There, at one mean-value k-point, away from Γ, VASP relaxed 24 defect structures with PBEsol, and then, with r²SCAN+rVV10, the best at each charge that the defect held. A relaxation stops, often at its first step in the second functional, once it is predicted to gain under 4 meV more in the first or 8 meV in the second, and that gain is counted. One that runs out of steps may have up to 50 meV left. The size correction (after Kumagai and Oba) uses a static permittivity of 5.5 to 15.6 by axis.", "Only the nearest neighbours are listed, so longer bonds may be left out.", "The remaining notes are on the crystal's structure and ground state.", "The gap in r²SCAN+rVV10 is typically 20 to 30% too narrow, by our tests."], "caution": "Some of these results are doubtful; see the notes after them.", "structure": {"cell": {"a": 14.224, "b": 8.616, "c": 6.201, "beta": 112.05}, "sites": [["As", "8f", 0.1263, 0.0888, 0.2716], ["S", "4e", 0, 0.9137, 0.25], ["S", "8f", 0.0399, 0.4197, 0.4195], ["S", "8f", 0.223, 0.077, 0.665]], "relaxed_in": "r²SCAN+rVV10", "starting_structure": "a calculated one from the Open Quantum Materials Database"}, "values": {"stable_charges": null, "transition_levels": null, "formation_energy_with_fermi_level_at_valence_band_top_eV": null, "formation_energy_with_fermi_level_in_mid_gap_eV": null}, "ground_state": {"method": "r²SCAN+rVV10", "program": "our DFT code", "energy_above_hull_meV_per_atom": 67, "magnetic_order": "none"}, "notes_on_the_results": {"notes": ["The band edges are HSE06's, by our DFT code, 2.2 eV apart. Aligned by the mean electrostatic potential, HSE06's valence-band top lies 0.36 eV below r²SCAN+rVV10's, and its conduction-band bottom 0.26 eV above r²SCAN+rVV10's, whose gap is 1.57 eV with the supercell's settings. Unless it is said below, a deep level stays put while those edges move, so its depth changes by that edge's shift.", "The defect's levels aren't settled, since at a charge of −2, −3 and −5 the whole cell rearranged. Started from the same rearrangement, the perfect supercell gains nothing that matters in PBEsol, so the rearrangement is the defect's own, and reaches too far for this cell.", "The study goes on without counting those runs of the defect, so none of the numbers below is settled. That leaves no calculated state at a charge of −2, −3 and −5, though one there may be stable. It may lie far lower, so any formation energy below may be far too high, and any charge beyond those that were calculated is a guess. As the Fermi level rises through the gap, the defect's charge goes from +1 to 0, then −1. (+1/0) lies 0.53 eV above the valence-band top and 1.66 eV below the conduction-band bottom. (0/−1) lies 1.05 eV above the valence-band top and 1.14 eV below the conduction-band bottom.", "At a charge of −1, one S atom nearby moves 2.1 Å, into the empty site, and then has 2 S at 2.01 to 2.09 Å, and 7 atoms have between them formed 2 S–S bonds of 2.01 to 2.09 Å and 2 As–S bonds of 2.33 Å. At a charge of 0, with one unpaired electron and 76% of the atoms' spin on two S, one S atom nearby moves 2.1 Å, into the empty site, and then has 2 S at 2.01 to 2.10 Å, and 5 atoms have between them formed 2 S–S bonds of 2.01 to 2.10 Å and 1 As–S bond of 2.32 Å. At a charge of +1, one S atom nearby moves 2.1 Å, into the empty site, and then has 2 S at 2.02 to 2.12 Å.", "Formation energy, not settled: 0.62 eV with the Fermi level in mid-gap (0.14 eV at the valence-band top and −0.47 eV at the conduction-band bottom), under the conditions of growth that favour the defect most, with a chemical potential, counted from the element at 0 K, of −0.43 eV for As, in equilibrium with elemental S and solid As₂S₃ from the Materials Project. Where the energy is below zero, the defect would form until it had moved the Fermi level. These energies put the crystal 67 meV per atom above its competing phases of other formulas, so it is taken as level with them, which narrows the chemical potentials' range or fixes them.", "At a charge of 0 the defect can capture an electron from the conduction-band bottom, which frees 1.14 eV. Its luminescence isn't settled, since its levels aren't, so these numbers are only for information. The atoms then move, by 7.1 amu^½ Å in mass-weighted distance, and give 0.66 eV to phonons, so the emission peaks at 0.48 eV. Of that relaxation, 0.11 eV is the correction for the cell's size, mostly for the ions' polarisation beyond it. The motion and its forces are only those within the cell. By the forces that set off that motion, the phonons' mean energy is 26 meV, and so the Huang–Rhys factor is 26. That makes the band 0.31 eV wide at half its height in the cold, and 0.45 eV at 300 K. The two states' parabolas cross 0.09 eV up, which is the classical barrier to capture without light. Any error in HSE06's gap passes into these energies.", "At a charge of +1, −1, −2, −3 and −5 at least one starting structure didn't settle, or rearranged the whole cell, and is left out. At the higher charges, the vacancy's holes can bond the anions around it in many ways. So further starting structures brought those anions together, or moved one towards the empty site. The most promising new structures, if any, were also relaxed in r²SCAN+rVV10, and count where it finds them clearly lower. A still lower one isn't ruled out.", "These further numbers aren't settled. States at a charge of −2, −3 and −5 aren't counted, since the whole cell rearranged. If they are counted, then by r²SCAN+rVV10's own states, at +1, 0, −1, −2, −3 and −5, (−1/−3) lies 0.64 eV below the conduction-band bottom, the uncounted state at a charge of −2 misses being stable by 0.06 eV and the uncounted state at a charge of −5 misses being stable by 0.15 eV."], "on_the_method": {"known_error": "This sort of defect wasn't checked systematically, but donors' levels deeper than 0.1 eV were 0.4 eV from measured ones on average, and anion vacancies' 0.6 eV; formation energies were 0.5 eV off for Schottky and Frenkel pairs, nearly all in halides, and a like calculation of neutral oxygen vacancies was 0.8 eV off."}}, "run_times": {"this_property": ["Our DFT code, r²SCAN single point (14 atoms, 30 k-points): 8 s on 4 vCPUs (AMD EPYC).", "Our DFT code, r²SCAN single point (14 atoms, 126 k-points): 7 s on 16 vCPUs (AMD EPYC).", "Our DFT code, r²SCAN single point with band energies, 2 runs (14 atoms, 30 k-points): 7 s (bands at 41 k-points) and 9 s (bands at 77 k-points) on 16 vCPUs (AMD EPYC).", "Our DFT code, HSE06 single point with band energies (14 atoms, 30 k-points, bands at 4 k-points): 2.0 min on 16 vCPUs (AMD EPYC).", "Our DFT code, r²SCAN single point with band energies (14 atoms, 60 k-points, bands at 4 k-points): 12 s on 4 vCPUs (AMD EPYC).", "Our DFT code, r²SCAN DFPT Γ-point phonons, permittivity and Born charges with their ground state (14 atoms, 50 k-points, further k-points of its own for the field's response): 76 s on 16 vCPUs (AMD EPYC).", "pydefect, finite-size charge corrections, 30 runs: 2 to 4 s each on 4 vCPUs, summing to 76 s.", "Its runs, timed or not, include those on the perfect crystal, and any on an element, but not those behind its hull of competing phases."]}}